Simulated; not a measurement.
{"material": "amorphous Mg₀.₈Si₀.₂O₀.₇₃N₀.₃₁ on monolayer MoS₂", "family": "amorphous insulators on monolayer channels", "design": {"channel": "MoS2", "host": "Mg", "guest": "Si", "share": 0.2, "nitrogen": 0.3}, "what": "one periodic stack of amorphous Mg₀.₈Si₀.₂O₀.₇₃N₀.₃₁ and monolayer MoS₂, with two interfaces", "formula": "Mg58Mo12H8N24O56S24Si15", "method": "A stack is periodic, with one perfect trigonal prismatic sheet of 12 formula units between the two faces of a film of the insulator. The film was melted and quenched alone by the learned potential PET-MAD, with every mass set to 25 u, and four hydrogens on each face, which extra anions balance (two H₂O in an oxide). Restraints kept it within 21 Å, the anions apart, and each hydrogen on an anion near its face. That potential, with D3's dispersion, laid the sheet on the film and set the stack's height. Then r²SCAN+rVV10 relaxed its atoms for up to about eight steps at Γ, and r²SCAN at one other k-point lined up the sheet and the film's middle by the potentials at their atoms. The insulator's edges are medians over 6 cells of the glass alone, which PET-MAD quenched and r²SCAN relaxed. They are from PBE0 with 1/ε∞ of exact exchange, in one snapshot of PET-MAD's zero-point and 300 K vibrations. The sheet is cut from the 2H crystal, as r²SCAN+rVV10 relaxes that. Its edges are the free sheet's in HSE06, each moved as spin–orbit coupling moves r²SCAN's. The code is our DFT code, but for the crystal, the spin–orbit shifts and the glass's ε∞, which are VASP's.", "check_against_measurements": {"summary": "This method failed its check, against 20 barriers for holes by photoemission on MoS₂ and WS₂ of one or more layers. A change of insulator was 1.31 eV off (root mean square), where 0.5 was allowed and predicting no change gives 1.28. The values were 1.0 eV off, and the worst, one each of TiO₂ and ZnO, 2.5 eV. Three changes of channel on silica were 0.95 eV off, against 0.57. Six conduction edges by internal photoemission were from 0.4 eV too low to 1.4 eV too high. These figures are from before hydrogen was tethered to the anions in the melt. The channel's gap, which the barrier for electrons subtracts, is unchecked, as are the density, the permittivity and the bonds.", "properties": {}}, "caveats": ["The barriers rest on the dipoles of the film's faces, which the potential and the assumed amount of hydrogen set, and the standard errors leave that out. The potential feels no long-range field, and nothing keeps a film unpolarised. So a stack's barriers are for the film's middle, between faces whose own can differ by 2 eV. An insulator that is grown on a sheet may meet it quite differently, and its screening of the sheet's gap isn't included.", "A stack has a gap if r²SCAN gives it over 0.3 eV at its one k-point. The others are averaged in, and the mean is unsound if they are the majority.", "By our own rule, a cell is partly crystallised if its cations' strongest Bragg peak is over half a perfect crystal's. Glassy ones have 0.15 to 0.4 of it, and some lie between.", "The hybrid's gaps of these glasses can miss those of real films by about 2 eV either way. Silica's is 9.9 eV against a measured 8.9 (Afanas'ev and Stesmans, 2000).", "The quick quench leaves defects in some films, such as molecules of water, or silicon with under four anions."], "this_stack": {"electron_barrier_ev": null, "hole_barrier_ev": null, "r2scan_gap_at_one_k_point_ev": 0.122}, "mean_of_all_stacks": {"electron_barrier_ev": null, "hole_barrier_ev": null, "percent_with_a_gap": 31.25}, "partly_crystallised": false, "strongest_bragg_peak_of_the_cations": 0.176, "closest_pair_across_without_hydrogen": {"atoms": "S–Mg", "angstrom": 2.66}, "hydrogens_on_no_anion": 0, "oxygens_with_two_or_more_hydrogens": 0, "silicons_with_under_four_anions": 1, "quench_ps": 15.0, "structure_from_learned_potential": {"lattice_angstrom": [[11.0, 0.0, 0.0], [-5.5, 9.526, 0.0], [0.0, 0.0, 25.512]], "sites_fractional": [["Mo", 0.1363, 0.6479, 0.0469], ["S", 0.8036, 0.3147, 0.9857], ["S", 0.8042, 0.3151, 0.1071], ["Mo", 0.3042, 0.9812, 0.049], ["S", 0.9689, 0.6495, 0.9866], ["S", 0.9683, 0.646, 0.1079], ["Mo", 0.1368, 0.1508, 0.0474], ["S", 0.8026, 0.8146, 0.9865], ["S", 0.7997, 0.8171, 0.107], ["Mo", 0.3021, 0.4796, 0.0462], ["S", 0.9718, 0.1484, 0.9854], ["S", 0.9693, 0.1495, 0.1074], ["Mo", 0.4713, 0.8156, 0.0464], ["S", 0.1364, 0.4823, 0.9855], ["S", 0.1363, 0.4813, 0.1075], ["Mo", 0.4698, 0.3157, 0.0465], ["S", 0.1386, 0.9834, 0.9892], ["S", 0.136, 0.9837, 0.1088], ["Mo", 0.6368, 0.6477, 0.0472], ["S", 0.3032, 0.3141, 0.9849], ["S", 0.3035, 0.3159, 0.108], ["Mo", 0.8035, 0.9834, 0.0458], ["S", 0.4725, 0.6474, 0.9869], ["S", 0.4681, 0.6463, 0.1067], ["Mo", 0.6373, 0.1479, 0.0463], ["S", 0.3022, 0.8173, 0.9868], ["S", 0.3059, 0.8132, 0.1079], ["Mo", 0.8022, 0.4813, 0.0465], ["S", 0.467, 0.1451, 0.9865], ["S", 0.4729, 0.1506, 0.1082], ["Mo", 0.968, 0.8145, 0.0481], ["S", 0.6369, 0.4828, 0.9857], ["S", 0.6366, 0.482, 0.108], ["Mo", 0.9708, 0.3147, 0.0462], ["S", 0.6366, 0.9819, 0.9848], ["S", 0.6378, 0.9825, 0.1074], ["Mg", 0.067, 0.8979, 0.2082], ["O", 0.2957, 0.9641, 0.6332], ["N", 0.1792, 0.6472, 0.3881], ["O", 0.9552, 0.6015, 0.2963], ["O", 0.2005, 0.2862, 0.74], ["Mg", 0.4255, 0.632, 0.5589], ["O", 0.8676, 0.7958, 0.2201], ["O", 0.8528, 0.171, 0.8609], ["Mg", 0.2242, 0.2073, 0.2872], ["O", 0.425, 0.6446, 0.7296], ["N", 0.8952, 0.0606, 0.3772], ["O", 0.9804, 0.3426, 0.7557], ["Mg", 0.4757, 0.3631, 0.6062], ["Mg", 0.5962, 0.9521, 0.5904], ["O", 0.646, 0.2356, 0.376], ["N", 0.5784, 0.108, 0.6317], ["Mg", 0.2217, 0.9533, 0.3208], ["O", 0.6641, 0.0367, 0.7473], ["O", 0.0863, 0.8876, 0.5551], ["O", 0.6333, 0.5362, 0.4674], ["Mg", 0.5972, 0.8266, 0.7396], ["Mg", 0.9167, 0.6394, 0.8718], ["O", 0.5674, 0.7865, 0.5064], ["O", 0.9439, 0.6375, 0.502], ["Mg", 0.1452, 0.8821, 0.6829], ["O", 0.5339, 0.1954, 0.4709], ["N", 0.2882, 0.1289, 0.8307], ["Mg", 0.3516, 0.2378, 0.7447], ["O", 0.1992, 0.4001, 0.838], ["Si", 0.3434, 0.657, 0.3934], ["Si", 0.1251, 0.4015, 0.5854], ["Mg", 0.6363, 0.4167, 0.8188], ["O", 0.4763, 0.958, 0.5302], ["N", 0.5366, 0.7583, 0.2283], ["Mg", 0.6141, 0.6633, 0.3481], ["Mg", 0.0759, 0.9843, 0.8202], ["O", 0.3724, 0.1662, 0.5547], ["O", 0.0464, 0.3025, 0.4413], ["Si", 0.9294, 0.6777, 0.3484], ["O", 0.8717, 0.5414, 0.3883], ["N", 0.4417, 0.0872, 0.7314], ["Mg", 0.7846, 0.5063, 0.456], ["O", 0.6613, 0.4317, 0.2768], ["N", 0.9592, 0.3366, 0.3441], ["O", 0.1867, 0.7203, 0.7016], ["Mg", 0.2936, 0.9506, 0.5495], ["O", 0.9048, 0.1271, 0.6757], ["O", 0.6393, 0.99, 0.34], ["Mg", 0.2305, 0.3773, 0.483], ["Mg", 0.7931, 0.3147, 0.8685], ["Mg", 0.3263, 0.0932, 0.4459], ["O", 0.3528, 0.5343, 0.4311], ["Mg", 0.9202, 0.9758, 0.7122], ["N", 0.354, 0.9006, 0.282], ["O", 0.9471, 0.0372, 0.789], ["O", 0.337, 0.6796, 0.8881], ["Mg", 0.605, 0.6493, 0.8284], ["Mg", 0.7388, 0.4598, 0.6429], ["O", 0.8262, 0.369, 0.6859], ["Mg", 0.5712, 0.1867, 0.557], ["O", 0.149, 0.7837, 0.2027], ["O", 0.1312, 0.2496, 0.5888], ["N", 0.0134, 0.8497, 0.8826], ["Mg", 0.7839, 0.376, 0.3262], ["Mg", 0.0752, 0.3054, 0.6923], ["N", 0.154, 0.4776, 0.6448], ["O", 0.9258, 0.8583, 0.4731], ["Mg", 0.5517, 0.6489, 0.4544], ["Mg", 0.3239, 0.3214, 0.8471], ["Mg", 0.7503, 0.1628, 0.6752], ["O", 0.1661, 0.2619, 0.3529], ["Mg", 0.8026, 0.625, 0.2582], ["N", 0.1993, 0.8764, 0.4705], ["Si", 0.5009, 0.3714, 0.2973], ["N", 0.9452, 0.5704, 0.756], ["O", 0.9716, 0.3639, 0.5598], ["Mg", 0.9412, 0.7923, 0.6065], ["O", 0.0365, 0.9681, 0.6497], ["Si", 0.8641, 0.3921, 0.7502], ["O", 0.4942, 0.0258, 0.8252], ["Mg", 0.7865, 0.8817, 0.5203], ["Mg", 0.9014, 0.8781, 0.3987], ["Mg", 0.5026, 0.8432, 0.2942], ["Mg", 0.9416, 0.0908, 0.6061], ["N", 0.4012, 0.8044, 0.4348], ["Si", 0.7183, 0.9793, 0.3923], ["N", 0.6666, 0.0449, 0.4458], ["N", 0.4281, 0.6631, 0.3382], ["Si", 0.4379, 0.0938, 0.663], ["Mg", 0.9148, 0.9238, 0.2873], ["Si", 0.2551, 0.8226, 0.4166], ["Mg", 0.5083, 0.0916, 0.3248], ["O", 0.0635, 0.8217, 0.3709], ["Si", 0.0176, 0.2391, 0.3785], ["Mg", 0.4275, 0.8177, 0.8358], ["N", 0.479, 0.4508, 0.7927], ["Mg", 0.4811, 0.341, 0.5008], ["O", 0.3153, 0.2662, 0.4539], ["Si", 0.5257, 0.901, 0.4795], ["O", 0.5938, 0.511, 0.6571], ["Mg", 0.2134, 0.1108, 0.607], ["Mg", 0.3244, 0.6613, 0.6695], ["Mg", 0.0468, 0.2431, 0.799], ["N", 0.7108, 0.2896, 0.7844], ["Si", 0.5817, 0.118, 0.7704], ["N", 0.6794, 0.3979, 0.5657], ["O", 0.3361, 0.98, 0.3845], ["O", 0.6025, 0.8221, 0.8194], ["N", 0.3866, 0.3942, 0.2556], ["O", 0.6202, 0.3175, 0.8835], ["Si", 0.6599, 0.201, 0.4358], ["Si", 0.1118, 0.7102, 0.76], ["O", 0.8091, 0.3311, 0.4608], ["Mg", 0.7384, 0.8694, 0.2082], ["O", 0.4044, 0.2027, 0.3116], ["O", 0.2332, 0.5001, 0.5392], ["N", 0.8176, 0.736, 0.3315], ["Mg", 0.653, 0.7134, 0.6405], ["O", 0.2191, 0.6133, 0.2528], ["O", 0.5163, 0.4571, 0.3513], ["Mg", 0.0953, 0.5388, 0.3144], ["Mg", 0.8972, 0.4938, 0.5584], ["N", 0.6751, 0.1931, 0.2672], ["O", 0.9616, 0.4943, 0.8739], ["O", 0.1171, 0.0093, 0.2732], ["Si", 0.0363, 0.8118, 0.4969], ["O", 0.7649, 0.6235, 0.8284], ["Mg", 0.8643, 0.711, 0.7612], ["Mg", 0.5599, 0.5636, 0.7244], ["Mg", 0.4509, 0.1467, 0.8755], ["Mg", 0.8779, 0.2131, 0.5052], ["O", 0.4957, 0.7543, 0.6217], ["O", 0.933, 0.6167, 0.6237], ["N", 0.7928, 0.0456, 0.5543], ["O", 0.7648, 0.7521, 0.5772], ["Mg", 0.2997, 0.9744, 0.7898], ["O", 0.2278, 0.7306, 0.8054], ["O", 0.8456, 0.0298, 0.2517], ["O", 0.4685, 0.483, 0.5504], ["Mg", 0.3449, 0.3722, 0.39], ["Si", 0.2489, 0.7721, 0.2439], ["Mg", 0.9951, 0.4571, 0.4153], ["Mg", 0.3824, 0.5783, 0.262], ["N", 0.0919, 0.8569, 0.7608], ["O", 0.6821, 0.8174, 0.4083], ["Mg", 0.3075, 0.4764, 0.7709], ["Mg", 0.7681, 0.0086, 0.8134], ["Mg", 0.0247, 0.5478, 0.669], ["O", 0.3819, 0.2151, 0.6614], ["Mg", 0.8192, 0.1447, 0.2997], ["Mg", 0.6759, 0.5713, 0.5438], ["N", 0.7415, 0.7712, 0.7166], ["Mg", 0.1511, 0.5411, 0.8621], ["H", 0.4905, 0.7654, 0.1945], ["H", 0.6666, 0.2649, 0.2449], ["H", 0.6631, 0.121, 0.2394], ["H", 0.4018, 0.3792, 0.2173], ["H", 0.9544, 0.8669, 0.909], ["H", 0.1065, 0.8877, 0.9016], ["H", 0.8868, 0.1559, 0.8937], ["H", 0.3821, 0.6635, 0.9173]]}, "structure_after_r2scan": {"lattice_angstrom": [[11.0, 0.0, 0.0], [-5.5, 9.526, 0.0], [0.0, 0.0, 25.512]], "sites_fractional": [["Mo", 0.1282, 0.6414, 0.0474], ["S", 0.7944, 0.307, 0.9857], ["S", 0.7948, 0.307, 0.1081], ["Mo", 0.2956, 0.9732, 0.0493], ["S", 0.9613, 0.6415, 0.9865], ["S", 0.9601, 0.6382, 0.1088], ["Mo", 0.1285, 0.1421, 0.0478], ["S", 0.7951, 0.8063, 0.986], ["S", 0.7914, 0.8081, 0.1075], ["Mo", 0.295, 0.4736, 0.0468], ["S", 0.9634, 0.1413, 0.9856], ["S", 0.9604, 0.1413, 0.1083], ["Mo", 0.4622, 0.8071, 0.0463], ["S", 0.1284, 0.4748, 0.9861], ["S", 0.1281, 0.4738, 0.1083], ["Mo", 0.462, 0.3076, 0.0468], ["S", 0.1297, 0.9747, 0.9887], ["S", 0.1275, 0.9753, 0.1095], ["Mo", 0.6279, 0.6391, 0.0473], ["S", 0.2949, 0.3068, 0.9854], ["S", 0.296, 0.3086, 0.1084], ["Mo", 0.7948, 0.975, 0.0461], ["S", 0.4637, 0.6394, 0.9863], ["S", 0.4609, 0.6394, 0.108], ["Mo", 0.6284, 0.1404, 0.0468], ["S", 0.2943, 0.8097, 0.9864], ["S", 0.2981, 0.8053, 0.1084], ["Mo", 0.7944, 0.4737, 0.0467], ["S", 0.4585, 0.1375, 0.9864], ["S", 0.464, 0.1423, 0.1089], ["Mo", 0.9605, 0.8063, 0.0484], ["S", 0.6282, 0.4735, 0.9853], ["S", 0.6282, 0.4733, 0.1087], ["Mo", 0.9612, 0.3074, 0.0468], ["S", 0.628, 0.974, 0.9848], ["S", 0.6285, 0.9738, 0.1079], ["Mg", 0.0658, 0.8987, 0.2095], ["O", 0.3015, 0.9659, 0.6341], ["N", 0.1832, 0.6523, 0.3883], ["O", 0.9679, 0.6175, 0.2943], ["O", 0.2026, 0.287, 0.7419], ["Mg", 0.4267, 0.6334, 0.5589], ["O", 0.8663, 0.7957, 0.2174], ["O", 0.8453, 0.1638, 0.8646], ["Mg", 0.2287, 0.2119, 0.2864], ["O", 0.4205, 0.6444, 0.7323], ["N", 0.8972, 0.0631, 0.3742], ["O", 0.99, 0.3504, 0.7579], ["Mg", 0.4795, 0.3656, 0.6064], ["Mg", 0.5996, 0.9565, 0.592], ["O", 0.6489, 0.2389, 0.376], ["N", 0.5852, 0.1155, 0.6333], ["Mg", 0.2221, 0.9558, 0.3211], ["O", 0.6679, 0.0413, 0.7492], ["O", 0.091, 0.8901, 0.5547], ["O", 0.6352, 0.5377, 0.4673], ["Mg", 0.5939, 0.8289, 0.7405], ["Mg", 0.935, 0.6282, 0.8546], ["O", 0.5727, 0.7898, 0.5063], ["O", 0.947, 0.6413, 0.5009], ["Mg", 0.1425, 0.8822, 0.6797], ["O", 0.5373, 0.1975, 0.471], ["N", 0.284, 0.1204, 0.8348], ["Mg", 0.3579, 0.2442, 0.7413], ["O", 0.1964, 0.3866, 0.8427], ["Si", 0.3465, 0.6603, 0.3928], ["Si", 0.1284, 0.4022, 0.584], ["Mg", 0.635, 0.4167, 0.8217], ["O", 0.4818, 0.9613, 0.5304], ["N", 0.5334, 0.7637, 0.2252], ["Mg", 0.6152, 0.6675, 0.3466], ["Mg", 0.0742, 0.9797, 0.8213], ["O", 0.3754, 0.168, 0.5542], ["O", 0.047, 0.3033, 0.4395], ["Si", 0.9329, 0.6854, 0.3468], ["O", 0.8745, 0.5464, 0.3855], ["N", 0.4496, 0.0987, 0.7329], ["Mg", 0.7887, 0.513, 0.4534], ["O", 0.6661, 0.4335, 0.276], ["N", 0.9617, 0.341, 0.3424], ["O", 0.179, 0.715, 0.7009], ["Mg", 0.2989, 0.9536, 0.5496], ["O", 0.9099, 0.1331, 0.6772], ["O", 0.639, 0.9918, 0.339], ["Mg", 0.231, 0.3788, 0.4808], ["Mg", 0.7861, 0.3064, 0.8715], ["Mg", 0.3304, 0.0955, 0.4459], ["O", 0.3569, 0.5371, 0.4298], ["Mg", 0.9218, 0.9769, 0.7131], ["N", 0.3496, 0.9012, 0.2795], ["O", 0.9452, 0.0347, 0.7911], ["O", 0.327, 0.6735, 0.8876], ["Mg", 0.6085, 0.652, 0.8277], ["Mg", 0.7423, 0.4638, 0.6436], ["O", 0.837, 0.385, 0.6906], ["Mg", 0.5752, 0.1908, 0.5574], ["O", 0.1479, 0.7857, 0.1985], ["O", 0.1321, 0.2498, 0.5873], ["N", 0.0178, 0.8303, 0.8797], ["Mg", 0.7861, 0.3791, 0.3267], ["Mg", 0.0822, 0.3098, 0.6926], ["N", 0.1616, 0.479, 0.6436], ["O", 0.9298, 0.8627, 0.4733], ["Mg", 0.5558, 0.6524, 0.4538], ["Mg", 0.3255, 0.3144, 0.8471], ["Mg", 0.7572, 0.1723, 0.6776], ["O", 0.1689, 0.2658, 0.3514], ["Mg", 0.8066, 0.628, 0.2577], ["N", 0.2041, 0.8793, 0.4701], ["Si", 0.5057, 0.375, 0.2965], ["N", 0.9536, 0.5777, 0.77], ["O", 0.9736, 0.3666, 0.56], ["Mg", 0.9426, 0.7944, 0.6043], ["O", 0.0347, 0.971, 0.6476], ["Si", 0.8741, 0.4017, 0.7551], ["O", 0.5023, 0.0325, 0.8272], ["Mg", 0.7898, 0.8845, 0.521], ["Mg", 0.9043, 0.8812, 0.3988], ["Mg", 0.4984, 0.8447, 0.294], ["Mg", 0.9446, 0.0908, 0.6076], ["N", 0.4073, 0.808, 0.4347], ["Si", 0.7211, 0.9824, 0.3909], ["N", 0.6728, 0.0495, 0.4454], ["N", 0.4272, 0.6644, 0.3362], ["Si", 0.4418, 0.0981, 0.664], ["Mg", 0.9179, 0.9336, 0.2894], ["Si", 0.2622, 0.8261, 0.417], ["Mg", 0.5093, 0.0945, 0.3257], ["O", 0.062, 0.8307, 0.3706], ["Si", 0.0193, 0.2423, 0.3764], ["Mg", 0.4238, 0.8196, 0.8362], ["N", 0.4782, 0.45, 0.7939], ["Mg", 0.4816, 0.3423, 0.5005], ["O", 0.3177, 0.2682, 0.4528], ["Si", 0.5319, 0.905, 0.4795], ["O", 0.5957, 0.5125, 0.6588], ["Mg", 0.215, 0.1142, 0.6046], ["Mg", 0.3264, 0.6628, 0.6704], ["Mg", 0.0483, 0.2392, 0.7985], ["N", 0.7183, 0.2951, 0.7881], ["Si", 0.5876, 0.1244, 0.7725], ["N", 0.6814, 0.4011, 0.5672], ["O", 0.3404, 0.9817, 0.3836], ["O", 0.5986, 0.8209, 0.8214], ["N", 0.3935, 0.3993, 0.254], ["O", 0.6145, 0.3135, 0.8871], ["Si", 0.6644, 0.2053, 0.4359], ["Si", 0.1157, 0.7215, 0.7595], ["O", 0.8133, 0.3374, 0.4603], ["Mg", 0.7381, 0.87, 0.2085], ["O", 0.407, 0.2067, 0.3115], ["O", 0.2347, 0.5013, 0.5375], ["N", 0.8179, 0.7391, 0.3292], ["Mg", 0.6552, 0.7159, 0.6411], ["O", 0.217, 0.6141, 0.2495], ["O", 0.5206, 0.4614, 0.3501], ["Mg", 0.101, 0.5455, 0.3143], ["Mg", 0.8963, 0.4943, 0.5563], ["N", 0.6718, 0.191, 0.2656], ["O", 0.9588, 0.4808, 0.8831], ["O", 0.1188, 0.0134, 0.2726], ["Si", 0.0412, 0.8157, 0.4963], ["O", 0.7651, 0.6235, 0.8288], ["Mg", 0.8626, 0.7154, 0.7608], ["Mg", 0.557, 0.5652, 0.7251], ["Mg", 0.4477, 0.1405, 0.8772], ["Mg", 0.8809, 0.2152, 0.5048], ["O", 0.4976, 0.7561, 0.6225], ["O", 0.9364, 0.621, 0.6237], ["N", 0.7957, 0.049, 0.5554], ["O", 0.765, 0.7523, 0.5773], ["Mg", 0.3024, 0.9775, 0.789], ["O", 0.2444, 0.7681, 0.802], ["O", 0.8474, 0.0327, 0.2498], ["O", 0.4703, 0.4848, 0.5509], ["Mg", 0.3485, 0.3744, 0.3887], ["Si", 0.2434, 0.7719, 0.2417], ["Mg", 0.9992, 0.4613, 0.4147], ["Mg", 0.3817, 0.5804, 0.2604], ["N", 0.0872, 0.8631, 0.7567], ["O", 0.6845, 0.8202, 0.4068], ["Mg", 0.3057, 0.4761, 0.7746], ["Mg", 0.7658, 0.0068, 0.8151], ["Mg", 0.0298, 0.5466, 0.6644], ["O", 0.3813, 0.2161, 0.6609], ["Mg", 0.8197, 0.148, 0.2979], ["Mg", 0.6766, 0.5724, 0.5435], ["N", 0.7381, 0.7736, 0.7183], ["Mg", 0.1416, 0.5071, 0.8768], ["H", 0.4867, 0.7858, 0.1948], ["H", 0.6642, 0.2629, 0.2431], ["H", 0.6553, 0.1146, 0.239], ["H", 0.4107, 0.3848, 0.2158], ["H", 0.9428, 0.8245, 0.9046], ["H", 0.1075, 0.8754, 0.9011], ["H", 0.8871, 0.1502, 0.8956], ["H", 0.3863, 0.6592, 0.9116]]}, "definitions": "The barrier for holes is the channel's valence edge less the insulator's, and that for electrons is the insulator's conduction edge less the channel's. By our own rule, the glass's valence edge passes over one filled level for every 20 anions, which in oxides usually puts it 0.2 to 0.7 eV under the highest, and with nitrogen can put it further. Its conduction edge passes over up to as many empty levels that are spread over fewer than ten atoms.", "notes_on_the_results": {"why_null": "Most of this design's stacks have no gap, so charge can cross their interfaces and pin the line-up. The mean barriers are left null, as are those of each stack with no gap."}, "run_times": ["r²SCAN and HSE06 on the channel in our DFT code, 2 runs (3 to 12 atoms): 8 to 30 s each on 16 vCPUs (AMD EPYC, Intel Xeon).", "melt, quench and vibrations of the glass with PET-MAD, 6 runs (133 atoms): 2,337 to 3,149 s each on 4 vCPUs (AMD EPYC).", "r²SCAN relaxation of the glass in our DFT code, 6 runs (133 atoms): 149 to 361 s each on 16 vCPUs (AMD EPYC, Intel Xeon).", "levels of the glass in our DFT code, once with HSE06 and twice with dielectric-dependent PBE0, 6 runs (133 atoms): 225 to 472 s each on 16 vCPUs (AMD EPYC, Intel Xeon).", "melt and quench of the film with PET-MAD, 16 runs (161 atoms): 2,232 to 3,647 s each on 4 vCPUs (AMD EPYC).", "relaxation of the sheet on the film with PET-MAD and D3, 16 runs (197 atoms): 511 to 706 s each on 4 vCPUs (AMD EPYC).", "r²SCAN+rVV10 relaxation of the stack in our DFT code, 16 runs (197 atoms): 86 to 236 s each on 16 vCPUs (AMD EPYC, Intel Xeon)."]}